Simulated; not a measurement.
{"formula": "MgHgTe2", "space_group": "Pmn2_1", "property": "Bader charges", "method": {"name": "r²SCAN+rVV10, with Bader's analysis of the density", "program": "our DFT code", "known_error": "In our tests on over 100 crystals, our DFT code's and VASP's mean charges of an element differed by 0.01 e in the median, and by about 0.3 e at most, in perchlorates, where our DFT code's match a calculation with all the electrons."}, "notes": ["Sites are numbered by element in the order of the structure's list, and are given only where an element's atoms differ by 0.05 e or more.", "A Bader charge is not an oxidation state: in a salt it's usually smaller, and in an alloy it also counts how the atoms share the space.", "Our own script averages the atoms' charges, and gives any maximum of the density on a bond between two like atoms of a non-metal or metalloid to those atoms.", "The values leave out spin–orbit coupling.", "The remaining notes are on the crystal's structure and ground state.", "Without spin–orbit coupling, a narrow gap in r²SCAN+rVV10 of a compound of Sb, Te, Hg or Tl can be too wide as well as too narrow.", "With spin–orbit coupling a gap in r²SCAN+rVV10 is usually too narrow, so it needn't be nearer the real one than the gap without."], "structure": {"cell": {"a": 4.598, "b": 9.135, "c": 6.483}, "sites": [["Mg", "2a", 0, 0.1231, 0], ["Hg", "2a", 0, 0.6255, 0.0043], ["Te", "2a", 0, 0.3714, 0.2505], ["Te", "2a", 0, 0.8793, 0.2586]], "relaxed_in": "r²SCAN+rVV10", "starting_structure": "a calculated one from the Alexandria database"}, "values": {"mean_charges_e": {"Mg": 1.6, "Hg": 0.19, "Te": -0.89}, "charges_of_unlike_sites_e": {"Te1": -0.53, "Te2": -1.26}, "mean_basin_volumes_Å3": {"Mg": 7.7, "Hg": 29.7, "Te": 49.4}}, "ground_state": {"method": "r²SCAN+rVV10", "program": "our DFT code", "energy_above_hull_meV_per_atom": 12, "magnetic_order": "none"}, "run_times": {"this_property": ["Our DFT code, r²SCAN+rVV10 single point with Bader charges (8 atoms, 140 k-points): 28 s on 4 vCPUs (AMD EPYC)."]}}